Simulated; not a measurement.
{"formula": "NaTl2MnBr5", "space_group": "Cmc2_1", "property": "a calculation that gave no result", "of": {"calculation": "magnetocrystalline anisotropy", "settings": {"functional": "r2SCAN", "self-consistent": false}}, "method": {"name": "magnetocrystalline anisotropy, for the crystal as relaxed in r²SCAN+U+rVV10 (U = 1.7 eV on Mn)", "program": "dft"}, "notes": ["The remaining notes are on the crystal's structure and ground state.", "In our tests on five chlorides and bromides, the gap in r²SCAN with a U was up to 1.5 eV too narrow.", "With spin–orbit coupling a gap in r²SCAN+U+rVV10 is usually too narrow, so it needn't be nearer the real one than the gap without.", "r²SCAN+U+rVV10 can choose the wrong magnetic order, or give one to a crystal that really has none."], "caution": "The crystal's structure or ground state is in some doubt; see the notes after the results.", "structure": {"cell": {"a": 4.097, "b": 18.215, "c": 14.711}, "sites": [["Na", "4a", 0, 0.0302, 0], ["Tl", "4a", 0, 0.3572, 0.1581], ["Tl", "4a", 0, 0.4082, 0.7888], ["Mn", "4a", 0, 0.2843, 0.4338], ["Br", "4a", 0, 0.0086, 0.6784], ["Br", "4a", 0, 0.1383, 0.4645], ["Br", "4a", 0, 0.1909, 0.054], ["Br", "4a", 0, 0.2313, 0.8084], ["Br", "4a", 0, 0.4274, 0.3865]], "relaxed_in": "r²SCAN+U+rVV10 (U = 1.7 eV on Mn)", "starting_structure": "a calculated one from the Alexandria database"}, "ground_state": {"method": "r²SCAN+U+rVV10", "program": "dft", "energy_above_hull_meV_per_atom": 57, "magnetic_order": "antiferromagnetic", "kind_of_order_is_decided_in_this_method": false}, "notes_on_the_results": {"notes": ["The anisotropy is not settled, since the spins' response to spin–orbit coupling comes out unstable in second variation. Self-consistent runs, which don't need that response, weren't made. An unstable response may be the method's fault, or the calculated collinear order may be no minimum.", "The remaining notes are on the crystal's structure and ground state.", "The magnetic order is undecided, since the lowest states are too close to rank with confidence.", "The gap depends on the order: in r²SCAN+U+rVV10 and on the same k-points, another state, with a net moment of 5.0 μB per formula unit, has a gap that is 0.07 eV narrower."]}, "run_times": {"this_calculation": ["r²SCAN single point with force-theorem magnetic anisotropy, stopped by an error, 3 runs (18 atoms, 20 k-points, spin-polarised): 58 s to 1.7 min each on 16 vCPUs, summing to 3.8 min.", "r²SCAN single point (18 atoms, 20 k-points, spin-polarised): 34 s on 4 vCPUs (AMD EPYC).", "pymatgen, Ewald sums of magnetic dipoles: 1 s on 4 vCPUs (AMD EPYC).", "Together these used 63 vCPU-minutes."]}}